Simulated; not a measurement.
{"formula": "Zr2Mn3Ga", "space_group": "R-3m", "property": "plasma frequency and Fermi velocity", "method": {"name": "r²SCAN", "program": "The DFT code and BoltzTraP2 26.3.1", "known_error": "In our tests on 28 metals, its plasma frequencies missed the measured ones by 13% in the median and were mostly too high, most of all in the magnets Fe and FeSn, at 1.7 and 2.6 times the measured."}, "notes": ["BoltzTraP2 interpolated the bands from 2119 irreducible k-points. The sums over the Fermi surface are at 300 K, without spin–orbit coupling, averaged over magnetic domains. The plasma frequency is Drude's, unscreened. All electrons are taken to have one mean free path λ, which isn't calculated. Correlations that make electrons heavier are left out.", "These are the figures of the magnetic order that is given, and can change much with that order.", "The remaining notes are on the crystal's structure and ground state.", "r²SCAN can give a metal moments that are too large, or that the real one lacks, and can choose the wrong order.", "r²SCAN's large moments on Mn made several metals' volumes over 5% too large in our tests."], "caution": "The crystal's structure or ground state is in some doubt; see the notes after the results.", "values": {"plasma_frequency_eV": 2.0, "rms_fermi_velocity_1e5_m_per_s": 1.91, "resistivity_times_mean_free_path_1e-16_ohm_m2": 25.1}, "structure": {"cell": {"a": 5.227, "c": 12.796}, "sites": [["Zr", "6c", 0, 0, 0.3793], ["Mn", "9d", 0.5, 0, 0.5], ["Ga", "3a", 0, 0, 0]], "relaxed_in": "r²SCAN", "starting_structure": "a calculated one from the Alexandria database"}, "ground_state": {"method": "r²SCAN", "program": "dft", "energy_above_hull_meV_per_atom": 23, "magnetic_order": "antiferromagnetic"}, "notes_on_the_results": {"notes": ["On their own k-mesh, these sums have 0.71 states per eV and atom at the Fermi level.", "The resistivity times λ is 25.3 × 10⁻¹⁶ Ω m² in the ab plane and 24.9 along c, with a harmonic mean of 25.1.", "The remaining notes are on the crystal's structure and ground state.", "Another structure of this formula, one built by analogy with a form of Zr₂Fe₃Ga, in space group P6_3/mmc, lies 18 meV per atom below the crystal.", "A non-collinear magnetic order, of which none was calculated, is likely to be lower.", "In its magnetic order, a distortion strains the crystal by up to 1.9% and shifts atoms by up to 0.02 Å, which is averaged out in the structure that is given."]}, "run_times": {"this_property": ["r²SCAN single point with band energies, 11 runs (12 atoms, 480 k-points, spin-polarised): from 36 s (bands at 115 k-points) to 2.0 min (bands at 530 k-points) on 16 vCPUs (Intel Xeon), summing to 14 min.", "BoltzTraP2, band interpolation and Boltzmann transport, 4 runs (12 atoms, 16 bands): from 4 s (115 irreducible k-points) to 20 s (2,119 irreducible k-points) on 4 vCPUs (Intel Xeon), summing to 34 s.", "Together these used 3.9 vCPU-hours."]}}